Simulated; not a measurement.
{"formula": "MgAg", "space_group": "Pm-3m", "property": "the thermal expansion, the Grüneisen parameter, and the volume and bulk modulus when warm", "method": {"name": "quasi-harmonic phonons, starting from the crystal as relaxed in r²SCAN", "program": "The DFT code; the learned potential PET-OMAD; the learned potential PET-MAD; the learned potential PET-OMat", "settings": {"functional": "r2SCAN", "axes": false}, "run_in": "r²SCAN", "by_quantity": ["bulk modulus: r²SCAN, Reuss's bound at 300 K", "Grüneisen parameter, linear thermal expansion: r²SCAN, quasi-harmonic to first order, at 300 K", "heat capacity: r²SCAN, quasi-harmonic to first order, at constant pressure, with the electrons' part, if any, at 300 K"], "in_general": "Phonons at a few wavevectors are calculated with the crystal pulled and pushed, after relaxing it in the chosen functional. Grüneisen's relation gives the expansion, at the volume of 0 K. Further anharmonicity and magnetic disorder are left out. For 50 simple crystals at 300 K, PBEsol and r²SCAN were typically 5–10% off measurement, and one time in ten a quarter off (Adachi, 2009; Corruccini and Gniewek, 1961; others). The DFT code gives the forces and stresses. Our own scripts take the compliance and the phonons by finite differences, and sum over the modes. Learned potentials, on structures that they relaxed, usually guide the choice of wavevectors and swelling.", "caveats": ["Learned potentials only chose its wavevectors and screened its stability.", "Here the full approximation takes each frequency as a straight line in the strain. In our test on seven cubic crystals, a fifth to a third of its rise over the first-order value came from that simplification.", "This first-order formula was chosen here over the full quasi-harmonic one because it matched measured expansions better, and this crystal may have been among those compared."]}, "structure": {"cell": {"a": 3.304}, "sites": [["Mg", "1a", 0, 0, 0], ["Ag", "1b", 0.5, 0.5, 0.5]], "relaxed_in": "r²SCAN", "starting_structure": "a measured one from the Crystallography Open Database"}, "values": {"mean_linear_thermal_expansion_at_300_K_by_r²SCAN_in_10⁻⁶/K": 20.8, "mean_linear_thermal_expansion_from_300_to_1000_K_by_r²SCAN_in_10⁻⁶/K": null, "mean_Grüneisen_parameter_at_300_K_by_r²SCAN": 1.96, "thermal_pressure_coefficient_at_300_K_by_r²SCAN_in_MPa/K": 4.28, "Reuss_bulk_modulus_at_300_K_by_r²SCAN_in_GPa": "64.7 (and 70.3 at 0 K without vibrations)", "heat_capacity_at_constant_pressure_at_300_K_by_r²SCAN_in_J/(K·mol_of_atoms)": 24.8, "volume_at_300_K_with_vibrations_by_r²SCAN_in_Å³_per_atom": "18.4 (and 18.03 without them)", "mean_linear_thermal_expansion_at_300_K_in_the_full_quasi-harmonic_approximation_by_r²SCAN_in_10⁻⁶/K": 23.7, "share_of_the_positive_part_of_the_expansion_at_300_K_that_modes_with_a_negative_Grüneisen_parameter_cancel_by_r²SCAN_in_%": 0}, "notes_on_the_results": {"notes": ["Thermal expansion, quasi-harmonic to first order, in the DFT code with r²SCAN. The phonons are frozen waves at 5 special wavevectors, in supercells of up to 8 atoms, with the crystal pulled and pushed by up to 0.8%. The wavevectors were chosen by the learned potentials PET-OMAD and PET-MAD, which give 23.8 and 22.8 × 10⁻⁶/K for the mean coefficient, on structures that the potentials relaxed and DFT didn't. In our tests such a set typically missed a denser one's mean coefficient by 1%, and one time in ten by 4%.", "At 300 K the mean linear coefficient is 20.8 × 10⁻⁶/K. The mean coefficient is 15.4 at 100 K, 19.7 at 200 K, 21.3 at 400 K, 21.5 at 500 K and 21.7 at 700 K. By 1000 K its mean length has changed by over 1.7%, beyond which this first-order theory isn't trusted. At face value, and if the crystal stays solid, it gives 21.8 at 1000 K, 21.9 at 1300 K and an average of 21.6 from 300 to 1000 K, which isn't counted as a result. The modes and the stiffness are kept as at 0 K, so a real crystal's coefficient usually rises further when hot.", "At 300 K the coefficient is the mean Grüneisen parameter, 1.96, times the heat capacity, 2.18 J/(K cm³), over three times the bulk modulus, 68.5 GPa by Reuss's bound, all at the volume that zero-point motion gives at 0 K. The first two multiply to the thermal pressure coefficient, by which the pressure rises at fixed volume: 4.28 MPa/K. The full quasi-harmonic approximation, which lets the crystal soften as it swells, gives 23.7 × 10⁻⁶/K, which is no surer. Here the full approximation takes each frequency as a straight line in the strain. In our test on seven cubic crystals, a fifth to a third of its rise over the first-order value came from that simplification.", "The lower half of the modes, at 73 cm⁻¹ on average and with 95% of their kinetic energy on Ag, have a Grüneisen parameter of 2.16, and add 11.8 × 10⁻⁶/K to the mean coefficient. For the upper half (223 cm⁻¹, 95% on Mg) those are 1.77 and 8.9. In our test, a finer set of wavevectors typically moved such a parameter by under 0.1, but by up to 0.4, and a frequency by up to 6%. The electrons add 0.1 × 10⁻⁶/K to the mean coefficient. No mode at these wavevectors has a negative Grüneisen parameter.", "Zero-point motion changes the static crystal's volume by +0.65%, and warming to 300 K by a further +1.41%, which makes 18.40 Å³ per atom. That takes the bulk modulus from the static crystal's 70.3 GPa to 64.7. The heat capacity at 300 K is 23.9 J/(K·mol of atoms) at constant volume, and 24.8 at constant pressure. Of each, 0.2 is the electrons'.", "The calculated modes' frequencies follow, in cm⁻¹ at the volume of 0 K, with each one's Grüneisen parameter under an even pressure in brackets. At q = (1/4, 0, 0), which stands for 12.5% of the zone: 2 × 65 (1.66), 75 (2.22), 2 × 200 (1.84), 227 (1.80). At q = (1/4, 1/4, 0), which stands for 25.0% of the zone: 40 (1.82), 82 (1.66), 91 (2.10), 196 (1.75), 225 (1.86), 227 (1.71). At q = (1/2, 1/4, 0), which stands for 25.0% of the zone: 68 (2.55), 69 (1.93), 94 (1.82), 192 (1.67), 224 (1.80), 253 (1.74). At q = (1/2, 1/4, 1/4), which stands for 25.0% of the zone: 63 (2.72), 73 (1.83), 82 (2.44), 220 (1.73), 220 (1.80), 247 (1.80). At q = (1/2, 1/2, 1/4), which stands for 12.5% of the zone: 2 × 66 (3.01), 84 (2.37), 216 (1.72), 2 × 247 (1.77). Here q is in the reciprocal axes of the conventional cell.", "In DFT the crystal is stable at the wavevectors that were calculated, near the volume that zero-point motion gives it, and hasn't been tested elsewhere. The electrons are smeared by 0.25 eV, which can hide an instability that comes from states near the Fermi level. The crystal is stable throughout the zone in the learned potentials PET-OMAD, PET-MAD and PET-OMat, on structures that the potentials relaxed and DFT didn't. Left out are defects, melting and other changes of phase, and any anharmonicity beyond the modes' shift with strain."], "on_the_method": {"caveats": ["The wavevectors were chosen by the learned potentials PET-OMAD and PET-MAD, which give 23.8 and 22.8 × 10⁻⁶/K for the mean coefficient, on structures that the potentials relaxed and DFT didn't. In our tests such a set typically missed a denser one's mean coefficient by 1%, and one time in ten by 4%.", "For the upper half (223 cm⁻¹, 95% on Mg) those are 1.77 and 8.9. In our test, a finer set of wavevectors typically moved such a parameter by under 0.1, but by up to 0.4, and a frequency by up to 6%."]}}, "run_times": {"this_calculation": ["The learned potential PET-OMAD, relaxation, and quasi-harmonic phonons in supercells (2-atom unit cell): 23 s on 4 vCPUs (Intel Xeon).", "The learned potential PET-MAD, relaxation, and quasi-harmonic phonons in supercells (2-atom unit cell): 34 s on 4 vCPUs (Intel Xeon).", "The learned potential PET-OMat, relaxation, and quasi-harmonic phonons in supercells (2-atom unit cell): 24 s on 4 vCPUs (Intel Xeon).", "r²SCAN single point, 16 runs: from 4 s (2 atoms, 6,912 k-points) to 59 s (8 atoms, 245 k-points) on 4 vCPUs, summing to 7.4 min.", "Together these used 35 vCPU-minutes."]}}